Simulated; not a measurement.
{"formula": "LaZnInTe3", "space_group": "P2_1/m", "property": "electric field gradients and quadrupole couplings", "method": {"name": "r²SCAN+rVV10", "program": "dft", "known_error": "In our tests on 74 crystals, 83 quadrupole couplings of various elements lay typically 10% from the measured ones, and within 25% four times in five, though small ones can be far off."}, "notes": ["The gradients are for atoms at rest. Vzz is the tensor's principal value of largest size. A coupling is the size of eQVzz/h, for the isotope's tabulated quadrupole moment Q (Stone, IAEA, INDC(NDS)-0833, 2021). A site's number counts its element's sites in the structure's order.", "Spin–orbit coupling is left out, which can move the gradients at and beside In and Te. In our tests it moved some heavy elements' by next to nothing, and Bi's in Bi₂Se₃ by over half.", "The remaining notes are on the crystal's structure and ground state.", "Without spin–orbit coupling, a narrow gap in r²SCAN+rVV10 of a compound of Sb, Te, Hg or Tl can be too wide as well as too narrow."], "caution": "Some of these results are doubtful; see the notes after them.", "values": {"sites": {"La": {"Vzz_1e21_V_per_m2": 2.88, "asymmetry": 0.4, "isotope": "139La", "quadrupole_coupling_size_MHz": 14.3, "highest_NQR_line_MHz": 3.02}, "Zn": {"Vzz_1e21_V_per_m2": -0.55, "asymmetry": 0.78, "isotope": "67Zn", "quadrupole_coupling_size_MHz": 1.63, "highest_NQR_line_MHz": 0.447}, "In": {"Vzz_1e21_V_per_m2": 2.94, "asymmetry": 0.13, "Vzz_axis": "towards a neighbouring Te", "isotope": "115In", "quadrupole_coupling_size_MHz": 54.9, "highest_NQR_line_MHz": 9.14}, "Te1": {"Vzz_1e21_V_per_m2": -6.7, "asymmetry": 0.94}, "Te2": {"Vzz_1e21_V_per_m2": 14.6, "asymmetry": 0.89}, "Te3": {"Vzz_1e21_V_per_m2": 26.4, "asymmetry": 0.27}}}, "structure": {"cell": {"a": 9.597, "b": 4.447, "c": 9.994, "beta": 103.04}, "sites": [["La", "2e", 0.1707, 0.25, 0.155], ["Zn", "2e", 0.5854, 0.25, 0.6047], ["In", "2e", 0.6939, 0.25, 0.2121], ["Te", "2e", 0.0635, 0.25, 0.8248], ["Te", "2e", 0.3013, 0.25, 0.4879], ["Te", "2e", 0.5974, 0.25, 0.8718]], "relaxed_in": "r²SCAN+rVV10", "starting_structure": "a calculated one from the Open Quantum Materials Database"}, "ground_state": {"method": "r²SCAN+rVV10", "program": "dft", "energy_above_hull_meV_per_atom": 132, "magnetic_order": "none"}, "notes_on_the_results": {"notes": ["By Löwdin's projections, In's p orbital along the axis of Vzz holds 0.34 electrons, and the two across it 0.39 each on average. These counts move charge from anions to cations, so they compare only between sites with like neighbours, and to about 0.03 electron. In our tests an imbalance of under 0.2 electron followed the gradient poorly.", "Where the asymmetry is near 1, Vzz's sign and axis say little.", "The remaining notes are on the crystal's structure and ground state.", "The crystal's relaxation moved far from the starting structure."]}, "run_times": {"this_property": ["r²SCAN+rVV10 single point with electric field gradients (12 atoms, 90 k-points): 16 s on 16 vCPUs (Intel Xeon).", "r²SCAN+rVV10 single point (12 atoms, 90 k-points): 10 s on 16 vCPUs (AMD EPYC).", "Together these used 6.9 vCPU-minutes."]}}